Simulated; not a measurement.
{"formula": "FeCo", "space_group": "Imma", "property": "relaxed structure and formation energy", "method": {"name": "r²SCAN", "program": "dft", "known_error": "On magnetic metals in our tests, it missed measured formation enthalpies by 0.08 eV per atom and volumes by 2% on average. Its competing phases and elements may have used any of our builds. Put on one zero, their energies agreed within 0.13 meV per atom in nine of ten, but about one magnetic run in fifty ended in another state."}, "notes": ["A learned potential took the relaxation's first steps, and DFT finished it. No distortion of lower symmetry was looked for, except any that an order of spins or orbitals brings, so the crystal may be unstable against one.", "The hull is built from a list of measured and predicted phases of these elements, in the same method. Most of those were relaxed by a learned potential and then loosely by DFT, which in a few left the potential's cell as it was.", "In our tests the cohesive energies of 22 transition metals missed by 0.4 eV per atom on average, and a compound carries its elements' errors in proportion.", "The states at the Fermi level are averaged over about 0.1 eV.", "The formation energy is relative to ferromagnetic bcc Fe and ferromagnetic fcc Co (lower in r²SCAN than its usual form).", "r²SCAN puts the magnetic metals Cr, Fe and Co too low in energy beside many of their compounds, so one that has been made can seem unstable, most of all where that element is among its competing phases. In our tests, the formation energies of CoSb, Co₂P, Zr₂Co, HfCo₂, FeGe, FeSi and Cr₃Si lay about 0.1 to 0.2 eV per atom above measured ones, but those of Pt's alloys with Cr or Fe (CrPt₃, FePt, FePt₃ and Fe₃Pt) lay about as far below.", "r²SCAN can give a metal moments that are too large, or that the real one lacks, and can choose the wrong order."], "values": {"formation_energy_eV_per_atom": -0.165, "energy_above_hull_meV_per_atom": 54, "cohesive_energy_eV_per_atom": 4.86, "band_gap_eV": 0.0, "states_at_fermi_level_per_eV_per_atom": 0.46, "unenhanced_sommerfeld_coefficient_mJ_per_K2_per_mol_of_atoms": 1.08, "density_g_per_cm3": 8.37, "volume_Å3_per_atom": 11.39, "magnetic_order": "ferromagnetic", "kind_of_order_is_decided_in_this_method": true, "net_moment_μB_per_formula_unit": 4.71, "dimensions_of_bonding": 3, "is_polar": false, "nearest_neighbours_Å": {"Fe–Co": 2.44}, "neighbours": {"Fe": "8 Co (2 at 2.44, 4 at 2.45 and 2 at 2.85 Å) and 6 Fe (2 at 2.49, 2 at 2.81 and 2 at 2.83 Å)", "Co": "8 Fe (2 at 2.44, 4 at 2.45 and 2 at 2.85 Å) and 6 Co (2 at 2.45, 2 at 2.83 and 2 at 2.84 Å)"}, "lowest_mixture_of_other_formulas": [{"formula": "Fe9Co7", "space_group": "Pm-3m", "share_of_atoms": 0.533, "formation_energy_eV_per_atom": -0.205, "structure_is_from": "the Materials Project"}, {"formula": "Fe3Co4", "space_group": "I4/mmm", "share_of_atoms": 0.467, "formation_energy_eV_per_atom": -0.189, "structure_is_from": "Alexandria"}], "energy_above_that_mixture_meV_per_atom": 32}, "measured": ["Measured on FeCo (phase not stated): band gap 0 eV (metallic, no gap).", "Measured on CoFe (wairauite, Pm-3m): density 8.2 g/cm³.", "Measured on FeCo (phase not stated): density 8.3 g/cm³ (Permendur, nominal 50% Co).", "Measured on FeCo (phase not stated): density 8031 kg/m³.", "Measured on FeCo (ordered CsCl type, Pm-3m): saturation moment per atom 2.5 μB (298 K, atomically ordered, approximate value).", "Measured on CoFe (Pm-3m): saturation moment per atom 2.5 μB (0 K).", "Measured on FeCo (Pm-3m): volume 11.66 Å³/atom (diffraction)."], "structure": {"cell": {"a": 2.826, "b": 4.009, "c": 8.038}, "sites": [["Fe", "4e", 0, 0.25, 0.1222], ["Co", "4e", 0, 0.25, 0.6254]], "relaxed_in": "r²SCAN", "before_relaxation": {"source": "a calculated one from the Alexandria database", "space_group": "Imma", "cell": {"a": 2.833, "b": 4.009, "c": 8.072}, "sites": [["Fe", "4e", 0, 0.25, 0.1249], ["Co", "4e", 0, 0.25, 0.623]]}}, "notes_on_the_results": {"notes": ["The crystal lies 54 meV per atom above another structure of this formula, a measured one (COD 9004229) in space group Pm-3m. That structure has a formation energy of −0.219 eV per atom and 11.4 Å³ per atom, and is listed with 2 atoms in its primitive cell. On its own mesh of k-points, that structure's gap is zero in r²SCAN."]}, "run_times": {"relaxation_and_ground_state": ["The learned potential PET-OMat, first guess at the structure, which DFT may not use (4 atoms): 9 s on 4 vCPUs (Intel Xeon).", "r²SCAN single point, 10 runs: from 6 s (4 atoms, 192 k-points, spin-polarised) to 23 s (8 atoms, 512 k-points, spin-polarised, light settings) on 4 vCPUs, summing to 2.1 min.", "r²SCAN single point, 13 runs (spin-polarised): from 6 s to 12 s (both of those: 8 atoms, 512 k-points, light settings) on 16 vCPUs (AMD EPYC), summing to 2.0 min.", "r²SCAN relaxation, 8 runs (spin-polarised): from 8 s (8 atoms, 420 k-points, 6 steps) to 23 s (4 atoms, 5,184 k-points, 6 steps) on 16 vCPUs (AMD EPYC), summing to 1.9 min.", "r²SCAN single point with band energies (4 atoms, 5,184 k-points, bands at 639 k-points, spin-polarised): 19 s on 16 vCPUs (AMD EPYC).", "Together these used 77 vCPU-minutes."]}}